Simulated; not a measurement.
{"formula": "Co3B7O13Br", "space_group": "F222", "property": "effective masses", "method": {"name": "r²SCAN+U without spin–orbit coupling or phonons, as the bare bands' conductivity masses, averaged over each edge's carriers at 300 K", "program": "The DFT code and BoltzTraP2 26.3.1"}, "notes": ["A carrier's mass is the harmonic mean over directions.", "The distance to the next band is the least at one k-point, among the states within 0.1 eV of the edge.", "The masses are averaged over magnetic domains.", "The moments are held in their order, which a real crystal may have lost at 300 K. Another order, even of nearly the same energy, can halve or double a heavy mass.", "Values are capped at 50 mₑ. A heavier mass is only rough, and the interpolation's noise can make it far too light.", "These masses can depend strongly on the U, and with the same U two codes differed by a quarter in one of our tests. Real carriers in such a crystal may hop as small polarons, which are left out.", "Coordinates of k are in the reciprocal axes of the conventional cell.", "The remaining notes are on the crystal's structure and ground state.", "In our tests on oxides, the gap in r²SCAN with a U missed measured ones by 0.5 eV on average, and was about as often too wide as too narrow.", "r²SCAN+U can choose the wrong magnetic order, or give one to a crystal that really has none.", "With a U, an order of the d orbitals can distort a crystal far more than it really does."], "caution": "Some of these results are doubtful; see the notes after them.", "structure": {"cell": {"a": 12.067, "b": 12.085, "c": 12.095}, "sites": [["Co", "8e", 0.2411, 0, 0], ["Co", "8f", 0, 0.2646, 0], ["Co", "8g", 0, 0, 0.242], ["B", "8h", 0.25, 0.25, 0.0002], ["B", "8i", 0.25, 0.5004, 0.25], ["B", "8j", 0.0003, 0.25, 0.25], ["B", "16k", 0.17, 0.1693, 0.33], ["B", "16k", 0.1695, 0.1704, 0.8304], ["O", "4c", 0.25, 0.25, 0.25], ["O", "4d", 0.25, 0.25, 0.75], ["O", "16k", 0.0697, 0.1532, 0.7694], ["O", "16k", 0.0702, 0.2304, 0.3469], ["O", "16k", 0.1528, 0.0695, 0.269], ["O", "16k", 0.1525, 0.2311, 0.9304], ["O", "16k", 0.2304, 0.0702, 0.847], ["O", "16k", 0.2309, 0.1525, 0.4301], ["Br", "4a", 0, 0, 0], ["Br", "4b", 0, 0, 0.5]], "relaxed_in": "r²SCAN+U (U = 2.3 eV on Co)", "starting_structure": "a calculated one from the Materials Cloud three-dimensional crystals database, as copied in the data set Massive Atomic Diversity"}, "values": {"electron_mass_mₑ": "over 50", "electron_masses_by_direction_mₑ": {"along a": "over 50", "along b": "over 50", "along c": "over 50"}, "electron_density_of_states_mass_mₑ": 25, "effective_density_of_conduction_states_at_300_K_per_cm3": 3.1e+21, "conduction_bottom_at": "near k = (0.4, 0.4, 0.27)", "distance_to_the_next_conduction_band_of_its_spin_eV": 0.01, "hole_mass_mₑ": 9.6, "hole_masses_by_direction_mₑ": {"along c": 6.6, "along b": 9.3, "along a": 19}, "hole_density_of_states_mass_mₑ": 8.8, "effective_density_of_valence_states_at_300_K_per_cm3": 6.6e+20, "valence_top_at": "zone-boundary point k = (1, 0, 0)", "distance_to_the_next_valence_band_of_its_spin_eV": 0.0}, "ground_state": {"method": "r²SCAN+U", "program": "dft", "energy_above_hull_meV_per_atom": 9, "magnetic_order": "antiferromagnetic"}, "notes_on_the_results": {"notes": ["Electrons, whose edge lies at a point near k = (0.4, 0.4, 0.27): 76 mₑ along a, 96 along b and 120 along c, with a harmonic mean of 94. Their density-of-states mass, with all bands and valleys, is 24.9 mₑ. At the edge's own wavevector, the next band of its spin lies 0.04 eV higher. Among the states within 0.1 eV of the edge, that vertical distance falls to about 0.01 eV.", "The remaining notes are on the crystal's structure and ground state.", "The crystal's relaxation began in space group F-43c with 48 atoms in the primitive cell, and didn't keep that symmetry.", "The crystal lies 9 meV per atom above another structure of this formula, in space group Pca2_1."], "on_the_method": {"known_error": "We have no test on magnets or on bands as narrow as its electrons' and holes', whose masses depend strongly on the functional and the U, and whose real carriers often hop as small polarons."}}, "run_times": {"this_property": ["r²SCAN+U single point with band energies, 9 runs (48 atoms, 5×5×5 k-mesh, spin-polarised): from 3.0 min (bands at 1 k-point) to 6.5 min (bands at 160 k-points) on 16 vCPUs (AMD EPYC), summing to 43 min.", "BoltzTraP2, band interpolation and Boltzmann transport (48 atoms, 30 bands, 394 irreducible k-points): 15 s on 4 vCPUs (AMD EPYC).", "Together these used 11 vCPU-hours."]}}